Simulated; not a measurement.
{"formula": "AgPS4", "space_group": "P-1", "property": "spin–orbit splittings at the band edges", "method": {"name": "r²SCAN with spin–orbit coupling", "program": "dft", "known_error": "In our tests on 11 semiconductors with no atom heavier than tellurium, r²SCAN's split-off energies were typically 5% under the measured ones (in Carrier and Wei, arXiv:cond-mat/0403409), while its gaps are usually too narrow, and its spin splittings have had only one test against measurement (Sakano et al., arXiv:1205.3005)."}, "notes": ["The bands, and so the gap, were made self-consistent with spin–orbit coupling, with no atom moved.", "The crystal has an inversion, which with time reversal keeps every level twofold, so no band's spins are split.", "Coordinates of k are in the reciprocal axes of the conventional cell.", "The remaining notes are on the crystal's structure and ground state.", "r²SCAN+rVV10 puts Cu's and Ag's filled d levels too high, so such a compound's gap is typically 0.6 to 1.1 eV too narrow, and can close."], "caution": "The crystal's structure or ground state is in some doubt; see the notes after the results.", "structure": {"cell": {"a": 5.799, "b": 6.93, "c": 7.832, "alpha": 80.51, "beta": 91.74, "gamma": 81.06}, "sites": [["Ag", "1a", 0, 0, 0], ["Ag", "1h", 0.5, 0.5, 0.5], ["P", "2i", 0.212, 0.7378, 0.7413], ["S", "2i", 0.098, 0.257, 0.1438], ["S", "2i", 0.1843, 0.768, 0.4775], ["S", "2i", 0.332, 0.9678, 0.8293], ["S", "2i", 0.4333, 0.472, 0.8]], "relaxed_in": "r²SCAN+rVV10", "starting_structure": "a calculated one from the Alexandria database"}, "values": {"r²SCAN_gap_without_the_coupling_eV": 0.55, "r²SCAN_gap_with_the_coupling_eV": 0.56, "valence_top_at": "zone-boundary point k = (0.5, 0, −0.5)", "conduction_bottom_at": "near k = (0.47, 0.46, −0.01)", "valence_spin_splitting_meV": 0, "valence_spin_splitting_coefficient_α_eV_Å": 0, "conduction_spin_splitting_meV": 0, "conduction_spin_splitting_coefficient_α_eV_Å": 0}, "ground_state": {"method": "r²SCAN+rVV10", "program": "dft", "energy_above_hull_meV_per_atom": 89, "magnetic_order": "none"}, "notes_on_the_results": {"notes": ["Without the coupling, neither edge is a threefold level that lies clear of the other bands, so no split-off energy is given.", "The remaining notes are on the crystal's structure and ground state.", "The crystal's relaxation moved far from the starting structure."]}, "run_times": {"this_property": ["r²SCAN single point (12 atoms, 36 k-points): 11 s on 4 vCPUs (AMD EPYC).", "r²SCAN single point (12 atoms, 144 k-points): 13 s on 16 vCPUs (Intel Xeon).", "r²SCAN single point with band energies, 3 runs (12 atoms, 80 k-points): from 8 s (bands at 15 k-points) to 15 s (bands at 235 k-points) on 16 vCPUs, summing to 36 s.", "r²SCAN+SOC single point with band energies (12 atoms, 60 k-points, with a search for the band edges over many further k-points): 29 s on 16 vCPUs (Intel Xeon).", "Together these used 22 vCPU-minutes."]}}